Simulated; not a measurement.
{"formula": "La6P3SeS2", "space_group": "C2/m", "property": "electric field gradients and quadrupole couplings", "method": {"name": "r²SCAN+rVV10", "program": "dft", "known_error": "In our tests on 74 crystals, 83 quadrupole couplings of various elements lay typically 10% from the measured ones, and within 25% four times in five, though small ones can be far off."}, "notes": ["The gradients are for atoms at rest. Vzz is the tensor's principal value of largest size. A coupling is the size of eQVzz/h, for the isotope's tabulated quadrupole moment Q (Stone, IAEA, INDC(NDS)-0833, 2021). A site's number counts its element's sites in the structure's order."], "caution": "Some of these results are doubtful; see the notes after them.", "values": {"sites": {"La1": {"Vzz_1e21_V_per_m2": 0.48, "asymmetry": 0.07, "Vzz_axis": "at 50° to its shortest bond (to P)", "isotope": "139La", "quadrupole_coupling_size_MHz": 2.41, "highest_NQR_line_MHz": 0.517}, "La2": {"Vzz_1e21_V_per_m2": -1.04, "asymmetry": 0.33, "Vzz_axis": "towards a neighbouring P", "isotope": "139La", "quadrupole_coupling_size_MHz": 5.16, "highest_NQR_line_MHz": 1.09}, "La3": {"Vzz_1e21_V_per_m2": 1.21, "asymmetry": 0.27, "Vzz_axis": "along a (towards a neighbouring S)", "isotope": "139La", "quadrupole_coupling_size_MHz": 6.04, "highest_NQR_line_MHz": 1.28}, "P1": {"Vzz_1e21_V_per_m2": 0.65, "asymmetry": 0.47}, "P2": {"Vzz_1e21_V_per_m2": 0.5, "asymmetry": 0.5}, "Se": {"Vzz_1e21_V_per_m2": -1.34, "asymmetry": 0.41}, "S": {"Vzz_1e21_V_per_m2": -0.5, "asymmetry": 0.2, "isotope": "33S", "quadrupole_coupling_size_MHz": 0.841, "highest_NQR_line_MHz": 0.423}}}, "structure": {"cell": {"a": 18.493, "b": 4.233, "c": 8.491, "beta": 103.37}, "sites": [["La", "4i", 0.1655, 0, 0.0864], ["La", "4i", 0.1705, 0, 0.5814], ["La", "4i", 0.499, 0, 0.7598], ["P", "2a", 0, 0, 0], ["P", "4i", 0.3339, 0, 0.6673], ["Se", "2c", 0, 0, 0.5], ["S", "4i", 0.3328, 0, 0.1663]], "relaxed_in": "r²SCAN+rVV10", "starting_structure": "a calculated one from the Alexandria database"}, "ground_state": {"method": "r²SCAN+rVV10", "program": "dft", "energy_above_hull_meV_per_atom": 3, "magnetic_order": "none"}, "notes_on_the_results": {"notes": ["At La1, a coarser mesh of k-points changes the gradient by 6%.", "At P1, P2, Se and S, a coarser mesh of k-points may change the gradient by up to a quarter, or by 0.04 × 10²¹ V/m² where it is small."]}, "run_times": {"this_property": ["r²SCAN+rVV10 single point with electric field gradients, 2 runs (12 atoms): 17 s (288 k-points) and 27 s (600 k-points) on 16 vCPUs (AMD EPYC)."]}}